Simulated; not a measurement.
{"molecule": "Si(OH)(OEt)3", "what": "The cross section and rate for the ionisation of triethoxy(hydroxy)silane by electrons, with its polarisability, in the gas", "formula": "C6H16O4Si", "ligands": {"OH": "hydroxo", "OEt": "ethoxo"}, "about": "Each species is calculated as one molecule in vacuum, in its lowest form found. Molecules are chosen to fill series, and some have never been made.", "series": ["The ions of Si(OEt)3X, in the gas", "The ions of Si(OH)X3, in the gas", "The ions of Si(OH)₄₋ₙ(OEt)ₙ, in the gas", "The ions of Si(OH)(OEt)ₙ, in the gas"], "method": {"structure": "The lowest form found of the neutral, a singlet, from starts that the learned potential OrbMol-v2 proposed. It was relaxed in ωB97X-D3(BJ), in PySCF.", "cross_section": "The binary-encounter-Bethe (BEB) model of Kim and Rudd (Phys. Rev. A 50, 3954), a formula with no fitted constant, on the binding and kinetic energies of Hartree–Fock orbitals from PySCF 2.15.1. Those are in def2-TZVP. The level with the largest share (97%) of the orbital that ωB97X-D3(BJ)'s ion lacks is moved to ωB97M-V's vertical ionisation energy, as is any that lies above that, and the others keep Hartree–Fock's energies, which are often too deep. The rates depend strongly on those levels, so they're rougher than the peak. It's the total over all the ions that a collision gives, but leaves out excitation followed by autoionisation. Orbitals of like energies are listed together. Atoms beyond Ne have that basis uncontracted, and SBKJC core potentials, after Huo and Kim (Chem. Phys. Lett. 319, 576). Ionisation from those cores is left out.", "on_G₀W₀'s_levels": "The same sum, on ωB97X-D3(BJ)'s orbitals in that basis, with their binding energies from PySCF's G₀W₀ (density-fitted, by analytic continuation), and with no level moved. Each estimates a band of the photoelectron spectrum, without spin–orbit coupling, though beyond about 20 eV a real band often breaks up into satellites. Levels that DFT puts deeper than 40 eV only keep DFT's energies, and are marked so. A level's make-up is Löwdin's, in the free atoms' orbitals.", "dipole_and_polarisability": "ωB97M-V without its VV10 term, in PySCF, with all electrons in x2c-TZVPPall and diffuse functions. The polarisability is the electronic part alone, from the dipole in small static fields."}, "checks_against_measurements": ["On 13 measured peak cross sections of main-group molecules (etchants, CO2 and halides of Si, Ga, Ge and Sn), BEB on Hartree–Fock's levels is off by a mean of 1.54 Å² (20.6%), and it misses the limits that were set beforehand (20% in values, 50% in their differences, and 85% of those with the right sign). Its mean signed error is -9.8%, and its largest is 3.71 Å². Its differences between related molecules are 38% off, and 10 of the 11 that are clearly not zero have the right sign. On those 13, BEB on G₀W₀'s levels is off by 22.7%, and misses the limits too. On 7 more (alcohols, oxides of nitrogen and C2H2), which are too few to judge, the two are off by 12.5% and 20.6%, or 16.1% and 19.5% with a rough value for SiMe4.", "The rates, and the cross sections away from the peak, aren't checked.", "On 240 measured photoelectron bands up to 20 eV, of 50 small closed-shell molecules with no metal (matched in order), G₀W₀ is off by a mean of 0.24 eV (1.6%) and at most 1.0 eV, which passes the limit of 3% that was set beforehand. On 58 measured first bands of closed shells, many with heavy atoms, G₀W₀ is off by a mean of 0.15 eV (1.3%) and at most 0.5 eV, which passes the limit of 3% that was set beforehand. Radicals' aren't checked.", "On 16 measured polarisabilities (of hydrides, halides, three metallocenes and OsO4), ωB97M-V is off by a mean of 0.31 Å³ (3.6%), which passes the limit of 6% that was set beforehand, as do its trends. It had no case like this one, so this counts as unchecked."], "vertical_ionisation_energy_eV": {"ωB97M-V": 10.15, "PBE0-D3(BJ)": 9.66, "r²SCAN-D4": 9.21, "B2GP-PLYP-D3(BJ)": 10.07}, "Hartree–Fock_orbitals_[binding_eV,kinetic_eV,electrons]": [[11.9, 55.5, 2, "moved to the ionisation energy"], [12.1, 53.3, 2], [12.2, 46.4, 2], [12.6, 43.5, 4], [12.9, 43.8, 2], [13.8, 48.1, 2], [14.1, 35.8, 2], [14.3, 40.0, 4], [14.7, 36.6, 6], [15.1, 51.8, 2], [15.8, 42.1, 2], [16.5, 40.6, 4], [17.0, 36.9, 4], [17.4, 38.5, 2], [17.8, 39.5, 2], [18.3, 38.0, 2], [18.8, 40.5, 2], [20.1, 43.5, 2], [22.8, 39.4, 4], [23.3, 37.9, 2], [27.4, 39.1, 6], [36.3, 70.9, 6], [37.4, 64.0, 2], [306.0, 436.0, 12], [559.0, 794.3, 8]], "BEB_cross_section_Å²": {"12 eV": 0.168, "15 eV": 1.46, "20 eV": 5.99, "30 eV": 13.9, "50 eV": 21.3, "70 eV": 23.5, "100 eV": 23.6, "200 eV": 19.5, "500 eV": 11.8, "1000 eV": 7.23}, "its_peak": {"eV": 85, "Å²": 23.8}, "BEB_rate_coefficient_for_Maxwellian_electrons_m³_per_s": {"kT = 2 eV": {"value": 2.3e-16, "with_the_methods'_highest_and_lowest_ionisation_energies": [2.3e-16, 2.9e-16]}, "kT = 3 eV": {"value": 2.5e-15, "with_the_methods'_highest_and_lowest_ionisation_energies": [2.5e-15, 2.8e-15]}, "kT = 5 eV": {"value": 2.1e-14, "with_the_methods'_highest_and_lowest_ionisation_energies": [2.1e-14, 2.2e-14]}, "kT = 10 eV": {"value": 1.3e-13, "with_the_methods'_highest_and_lowest_ionisation_energies": [1.3e-13, 1.4e-13]}}, "on_G₀W₀'s_levels": {"G₀W₀_levels_[binding_eV,kinetic_eV,electrons,make-up]": [[10.5, 60.1, 2, "72% O 2p"], [10.8, 58.7, 2, "72% O 2p"], [11.1, 51.6, 2, "56% O 2p, 21% H 1s"], [11.5, 48.9, 4, "50% O 2p, 24% H 1s"], [11.8, 48.5, 2, "46% O 2p, 30% C 2p"], [12.5, 55.2, 2, "76% O 2p"], [13.2, 37.2, 2, "43% C 2p, 32% H 1s"], [13.2, 44.3, 2, "41% O 2p, 32% C 2p"], [13.3, 41.5, 2, "38% C 2p, 32% O 2p"], [13.7, 34.4, 6, "47% C 2p, 31% H 1s"], [13.7, 41.8, 2, "42% O 2p, 31% C 2p"], [14.5, 40.1, 2, "58% C 2p, 26% O 2p"], [15.0, 39.2, 4, "48% C 2p, 32% O 2p"], [15.7, 33.1, 2, "54% C 2p, 23% H 1s"], [16.0, 37.2, 4, "46% C 2p, 29% O 2p"], [16.4, 38.7, 2, "39% C 2p, 35% O 2p"], [16.8, 37.7, 2, "38% C 2p, 37% O 2p"], [17.3, 40.0, 2, "42% O 2p, 30% C 2p"], [18.5, 43.7, 2, "51% O 2p"], [20.5, 40.9, 4, "32% C 2s, 29% H 1s"], [21.0, 38.9, 2, "28% C 2s, 26% O 2p"], [24.1, 40.6, 6, "52% C 2s, 26% H 1s"], [30.9, 71.1, 6, "68% O 2s"], [31.9, 63.2, 2, "63% O 2s"], [280.0, 435.5, 12, "99% C 1s", "DFT's"], [522.6, 793.8, 8, "100% O 1s", "DFT's"]], "BEB_cross_section_Å²": {"12 eV": 0.366, "15 eV": 2.51, "20 eV": 8.16, "30 eV": 17.1, "50 eV": 25.0, "70 eV": 27.1, "100 eV": 26.9, "200 eV": 21.9, "500 eV": 13.1, "1000 eV": 8.02}, "its_peak": {"eV": 80, "Å²": 27.3}, "BEB_rate_coefficient_for_Maxwellian_electrons_m³_per_s": {"kT = 2 eV": 3.6e-16, "kT = 3 eV": 3.7e-15, "kT = 5 eV": 2.8e-14, "kT = 10 eV": 1.7e-13}, "agreement": "Its first level, at 10.52 eV, is 4% above ωB97M-V's vertical ionisation energy. Its peak is 14% above that on Hartree–Fock's levels, and its rate at kT = 3 eV is 47% above theirs."}, "in_ωB97M-V": {"dipole_moment_D": 0.4, "mean_polarisability_Å³": 16.7}, "atoms_in_ωB97X-D3(BJ)_Å": "Si 0.000 0.000 0.000; O -0.740 1.402 -0.419; H -1.597 1.313 -0.845; C -0.085 0.716 3.297; C 0.815 1.306 2.224; O 1.068 0.379 1.171; H 0.362 -0.198 3.718; H -0.230 1.441 4.114; H -1.072 0.457 2.884; H 0.367 2.224 1.806; H 1.796 1.576 2.649; C -0.231 -2.845 1.742; C -1.025 -2.445 0.508; O -1.193 -1.031 0.416; H -0.723 -2.478 2.656; H 0.787 -2.427 1.708; H -0.152 -3.942 1.804; H -2.038 -2.879 0.544; H -0.532 -2.816 -0.405; C 2.240 1.012 -2.204; C 2.182 -0.360 -1.551; O 0.854 -0.725 -1.181; H 1.915 1.797 -1.503; H 1.586 1.050 -3.088; H 3.270 1.239 -2.521; H 2.536 -1.135 -2.250; H 2.830 -0.388 -0.659", "run_times": ["ωB97X-D3(BJ) relaxations of a neutral species, with its vibrations, and its single points in four functionals and with spin–orbit coupling, and its ions at that structure, its Hartree–Fock orbitals and its dipole in small fields, in PySCF (27 atoms): 2,493 s on 16 vCPUs (AMD EPYC).", "ωB97X-D3(BJ) single points of a neutral and its cation, with the neutral's Hartree–Fock orbitals and G0W0 levels, in PySCF (27 atoms): 274 s on 16 vCPUs (AMD EPYC)."]}